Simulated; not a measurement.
{"formula": "LuPd3", "space_group": "Pm-3m", "property": "relaxed structure and ground state", "method": {"name": "r²SCANh", "program": "dft", "in_general": "The crystal is relaxed with density functional theory in a plane-wave PAW code, using r²SCANh, a hybrid of r²SCAN with a tenth of exact exchange, with spin. DFT starts from a learned potential's guess (PET-MAD or PET-OMat) where that lies near the starting structure, and from the starting structure too where the guess goes far. A few collinear magnetic orders are tried wherever a moment survives, and the relaxation keeps the starting symmetry unless such an order lowers it. All this is at 0 K, for perfectly ordered crystals, without zero-point energy, spin–orbit coupling, a Hubbard U or long-range dispersion forces. Here r²SCAN relaxes each crystal first and searches its magnetic orders. r²SCANh then relaxes it again on a coarser k-mesh, and its energy is corrected to the usual mesh by the change that r²SCAN shows between the two. That leaves an error of about 2 meV per atom in an insulator, and up to 20 in a metal. Where both functionals give a crystal no moments and a gap of over 0.15 eV, and r²SCAN shows that the coarser mesh displaces its structure, that is corrected in the same way."}, "notes": ["r²SCANh began from r²SCAN's result, and ran on a coarser k-mesh. Its energy is corrected to the usual mesh by the change that r²SCAN shows between the two, which in a metal leaves it uncertain by 5 to 20 meV per atom."], "values": {"volume_Å3_per_atom": 16.55, "density_g_per_cm3": 12.39, "formation_energy_eV_per_atom": -0.986, "band_gap_eV": 0.0, "magnetic_order": "none"}, "structure": {"cell": {"a": 4.046}, "sites": [["Lu", "1a", 0, 0, 0], ["Pd", "3c", 0, 0.5, 0.5]], "relaxed_in": "r²SCANh", "starting_structure": "a measured one from the Crystallography Open Database", "before_relaxation": {"space_group": "Pm-3m", "cell": {"a": 4.029}, "sites": [["Lu", "1a", 0, 0, 0], ["Pd", "3c", 0, 0.5, 0.5]]}}, "measured": ["Measured at an unlisted temperature: a = 4.029 Å (Erdmann and Keller, Journal of Solid State Chemistry 7, 40, 1973; COD 1523562). The relaxed volume is 1.3% larger."], "notes_on_the_results": {"notes": ["Relaxed LuPd₃: space group Pm-3m, 4 atoms in the primitive cell, 16.55 Å³ per atom, 12.39 g/cm³", "Neighbours: Lu has 12 Pd at 2.86 Å [cuboctahedron]. Pd has 4 Lu at 2.86 Å and 8 Pd at 2.86 Å [cuboctahedron].", "Formation energy: −0.986 eV per atom, from hcp Lu (space group P6_3/mmc, ferromagnetic in the lowest state that our search found in r²SCANh, unlike the real metal) and fcc Pd (space group Fm-3m, ferromagnetic in the lowest state that our search found in r²SCANh, unlike the real metal).", "Magnetism: no moments. No lower state with moments came from a search in r²SCAN, or from a start with high spins in r²SCANh.", "r²SCAN had relaxed the crystal to 16.60 Å³ per atom.", "Band gap (r²SCANh): none, so it is a metal."]}, "run_times": {"this_calculation": ["r²SCAN single point, 6 runs (4 atoms): from 3 s (500 k-points, spin-polarised, light settings) to 6 s (3,456 k-points) on 4 vCPUs (AMD EPYC), summing to 22 s.", "r²SCAN relaxation, 2 runs (4 atoms): 4 s (9×9×9 k-mesh, 5 steps) and 13 s (3,456 k-points, 4 steps) on 4 vCPUs (AMD EPYC).", "r²SCANh single point, 3 runs (4 atoms, 500 k-points): from 21 s to 55 s (spin-polarised) on 16 vCPUs (AMD EPYC), summing to 1.9 min.", "r²SCANh relaxation (4 atoms, 500 k-points, 4 steps): 72 s on 16 vCPUs (AMD EPYC).", "Together these used 53 vCPU-minutes."]}}